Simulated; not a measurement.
{"formula": "SrPd5As3", "space_group": "Cmcm", "property": "Bader charges", "method": {"name": "r²SCAN, with Bader's analysis of the density", "program": "our DFT code", "known_error": "In our tests on over 100 crystals, our DFT code's and VASP's mean charges of an element differed by 0.01 e in the median, and by about 0.3 e at most, in perchlorates, where our DFT code's match a calculation with all the electrons."}, "notes": ["Sites are numbered by element in the order of the structure's list, and are given only where an element's atoms differ by 0.05 e or more.", "A Bader charge is not an oxidation state: in a salt it's usually smaller, and in an alloy it also counts how the atoms share the space.", "Our own script averages the atoms' charges, and gives any maximum of the density on a bond between two like atoms of a non-metal or metalloid to those atoms.", "Electrons between the atoms, as in an electride, count as an atom's unless the density has a maximum there."], "values": {"mean_charges_e": {"Sr": 1.48, "Pd": -0.19, "As": -0.18}, "charges_of_unlike_sites_e": {"Pd1": -0.13, "Pd2": -0.2, "Pd3": -0.2}, "mean_basin_volumes_Å3": {"Sr": 19.9, "Pd": 18.0, "As": 18.9}}, "structure": {"cell": {"a": 3.955, "b": 13.101, "c": 12.866}, "sites": [["Sr", "4c", 0, 0.1527, 0.25], ["Pd", "4a", 0, 0, 0], ["Pd", "8f", 0, 0.2035, 0.5723], ["Pd", "8f", 0, 0.4453, 0.1453], ["As", "4c", 0, 0.8773, 0.25], ["As", "8f", 0, 0.3837, 0.5433]], "relaxed_in": "r²SCAN", "starting_structure": "a calculated one from the Alexandria database"}, "ground_state": {"method": "r²SCAN", "program": "our DFT code", "energy_above_hull_meV_per_atom": 14, "magnetic_order": "none"}, "run_times": {"this_property": ["Our DFT code, r²SCAN single point with Bader charges (18 atoms, 324 k-points): 49 s on 16 vCPUs (Intel Xeon)."]}}